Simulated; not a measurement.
{"formula": "Ho2(C2O4)(HPO3)2·4H2O", "space_group": "P-1", "property": "refractive index and optical absorption", "method": {"name": "r²SCAN by independent particles, moved to HSE06's gap, without excitons, local fields, phonons or spin–orbit coupling", "program": "our DFT code"}, "notes": ["Local fields, which are strong in a molecule or a molecular ion, would lower the index most along its bonds, and can halve the birefringence, though they hardly changed a carbonate's. The 4f electrons of Ho are held in the core, so every transition from or to them is missing, and the real crystal can absorb light below these onsets.", "The remaining notes are on the crystal's structure and ground state.", "Ho is calculated as trivalent, with its 4f electrons held in the core, so their moment and levels are left out. Its PAW file is pslibrary's, regenerated with an added f projector that was set by agreement with VASP.", "The gap in r²SCAN is usually too narrow, but the 4f levels that are left out, above all Pr's and Tb's, can really lie inside a wide gap, and make the real one narrower still."], "values": {"refractive_index_at_long_wavelengths": 1.6, "electronic_permittivity": 2.56, "refractive_index_at_589_nm": 1.61, "refractive_index_at_589_nm_by_polarisation": {"at 46° from b": 1.56, "at 44° from b": 1.62, "at 34° from c": 1.67}, "birefringence_at_long_wavelengths": 0.103, "birefringence_at_589_nm": 0.11, "abbe_number": 64, "onset_of_direct_absorption_at_1_per_μm_eV": 5.69, "onset_above_band_gap_eV": 0.08, "onset_of_direct_absorption_at_10_per_μm_eV": 6.44, "direct_absorption_at_589_nm_per_μm": 0, "efficiency_of_an_ideal_solar_cell_0.5_μm_thick_by_direct_absorption_percent": 0.0}, "structure": {"cell": {"a": 6.418, "b": 6.822, "c": 7.514, "alpha": 110.7, "beta": 94.67, "gamma": 90.93}, "sites": [["Ho", "2i", 0.1234, 0.2214, 0.4339], ["H", "2i", 0.1663, 0.5163, 0.8183], ["H", "2i", 0.276, 0.3213, 0.8533], ["H", "2i", 0.3906, 0.7097, 0.2963], ["H", "2i", 0.5473, 0.1527, 0.932], ["H", "2i", 0.5426, 0.7629, 0.8721], ["C", "2i", 0.065, 0.9078, 0.0011], ["P", "2i", 0.3323, 0.747, 0.4797], ["O", "2i", 0.06, 0.7558, 0.8456], ["O", "2i", 0.1653, 0.9236, 0.1553], ["O", "2i", 0.1797, 0.5679, 0.4702], ["O", "2i", 0.1991, 0.9425, 0.5372], ["O", "2i", 0.2005, 0.3693, 0.7584], ["O", "2i", 0.4241, 0.2126, 0.993], ["O", "2i", 0.4685, 0.2296, 0.3898]], "relaxed_in": "r²SCAN", "starting_structure": "a measured one from the Crystallography Open Database"}, "ground_state": {"method": "r²SCAN", "program": "our DFT code", "energy_above_hull_meV_per_atom": 113, "magnetic_order_without_4f_moments": "none"}, "notes_on_the_results": {"notes": ["Every transition is moved up by 1.33 eV, which makes the least direct gap 5.66 eV, as in HSE06. The band gap in HSE06 is 5.62 eV, and without phonons nothing is absorbed between the two.", "The transition across r²SCAN's least direct gap, at Γ, is weak: its Kane energy 2|p|²/m is 0.01 eV, as a mean over polarisations. The first transition at that point whose mean Kane energy is 1 eV or more lies 1.34 eV higher.", "Some polarisation reaches 1 per μm at 5.67 eV, and at 6.73 eV all of them do, a spread of 1.06 eV. The first polarisation lies at 54° from c and the last at 17° from a, 72° apart. In between, the strongest absorption falls back to 0.36 per μm, at 5.87 eV.", "Up to 13 eV, the mean ε₂, smoothed, has peaks of 0.54 at 6.5 eV, 0.75 at 7.2 eV, 2.6 at 9.6 eV and 3.0 at 10.4 eV.", "The onsets share the error of HSE06's gap. In our tests on crystals other than halides to which it gave 4 to 6 eV, HSE06 missed 14 measured band gaps by 0.4 eV on average, nearly always too narrow, and 28 edges of absorption by as much, either way."], "on_the_method": {"known_error": "We have no test with 4f electrons held in the core, and in our tests on 54 other crystals with direct gaps over 1.2 eV, it missed the refractive index measured below the gap by 3% on average."}}, "run_times": {"this_property": ["Our DFT code, HSE06 single point with band energies (30 atoms, 18 k-points, bands at 6 k-points): 2.3 min on 16 vCPUs (AMD EPYC).", "Our DFT code, r²SCAN single point with independent-particle optics, 2 runs (30 atoms, 60 k-points): 19 s (1 k-point for the optics, 57 empty bands) and 2.6 min (84 empty bands) on 16 vCPUs (AMD EPYC).", "Together these used 83 vCPU-minutes."]}}